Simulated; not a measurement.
{"formula": "Rb3NaNp3S8", "space_group": "R-3m", "property": "Mössbauer parameters", "of": {"nucleus": "237Np"}, "method": {"name": "r²SCAN+rVV10", "program": "dft", "known_error": "In our tests its isomer shifts missed 6 measured ones by 6 mm/s on average, of a range of 92."}, "notes": ["The parameters are for atoms at rest. They are calculated with harder PAW data than usual. Velocities are for the γ ray of 59.54 keV. The coupling is eQVzz, for the ground level's tabulated quadrupole moment Q of +3886 mb (Stone, IAEA, INDC(NDS)-0833, 2021).", "The isomer shift is against NpAl₂, from the density at the nucleus by a straight line that is fitted to the measured shifts of 6 sites. So few sites, of which only one is in a metal, make the known error itself unsure. The one of Np(VI) was missed by 16 mm/s when it was left out of the fit. We haven't compared this nucleus's calculated couplings with measured ones.", "Spin–orbit coupling is left out, which can move the gradients at and beside Np. In our tests it moved some heavy elements' by next to nothing, and Bi's in Bi₂Se₃ by over half.", "The gradients are those of the magnetic state, whose order, uneven filling of the orbitals or slight distortion can give a site a gradient or an asymmetry that the structure's symmetry forbids.", "The remaining notes are on the crystal's structure and ground state.", "A partly filled 5f shell has several states in r²SCAN, and a calculation can end in one that is up to 0.1 eV per atom above the lowest, with another gap and another ranking of the magnetic orders.", "The ground state's moments on neptunium are the spins alone, without the orbital moments that spin–orbit coupling brings. The real moments on neptunium, and their order, may be quite different, or they may vanish.", "r²SCAN puts the filled 5f levels of neptunium too high and the empty ones too low, so the real gap may be much wider than r²SCAN's.", "With spin–orbit coupling a gap in r²SCAN+rVV10 is usually too narrow, so it needn't be nearer the real one than the gap without.", "r²SCAN+rVV10 can choose the wrong magnetic order, or give one to a crystal that really has none."], "structure": {"cell": {"a": 8.116, "c": 22.726}, "sites": [["Rb", "9d", 0.5, 0, 0.5], ["Na", "3a", 0, 0, 0], ["Np", "9e", 0.5, 0, 0], ["S", "6c", 0, 0, 0.2677], ["S", "18h", 0.1559, 0.8441, 0.6038]], "relaxed_in": "r²SCAN+rVV10", "starting_structure": "a calculated one from the Alexandria database"}, "values": {"sites": {"Np": {"isomer_shift_mm_per_s": -3, "quadrupole_coupling_mm_per_s": null}}}, "ground_state": {"method": "r²SCAN+rVV10", "program": "dft", "energy_above_hull_meV_per_atom": 52, "magnetic_order": "antiferromagnetic"}, "notes_on_the_results": {"notes": ["At Np the calculation gives a quadrupole coupling eQVzz of +35.19 to +43.28 mm/s, from Vzz = +18.0 to +22.1 and η = 0.34 to 0.67, with Vzz in 10²¹ V/m².", "No quadrupole coupling is given as a value, since the f shell may be partly filled, and this calculation can't be relied on for which of its orbitals are filled.", "No hyperfine field is given, since at Np it usually comes mostly from the 5f electrons' orbital moment, which needs spin–orbit coupling."]}, "run_times": {"this_property": ["r²SCAN+rVV10 single point with electric field gradients, with its SCF unconverged (30 atoms, 48 k-points, spin-polarised, 800 eV cutoff): 92 min on 16 vCPUs (Intel Xeon).", "r²SCAN+rVV10 single point with electric field gradients (30 atoms, 48 k-points, spin-polarised, 800 eV cutoff): 80 min on 32 vCPUs (Intel Xeon).", "Together these used 67 vCPU-hours."]}}